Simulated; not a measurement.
{"material": "amorphous Hf₀.₇Ta₀.₃O₂.₁₅ on Si", "family": "amorphous insulators on silicon, germanium and other cubic channels", "design": {"channel": "Si", "host": "Hf", "guest": "Ta", "share": 0.3, "nitrogen": 0}, "what": "one periodic stack of amorphous Hf₀.₇Ta₀.₃O₂.₁₅ and Si(001), with two interfaces", "formula": "Hf24Ta10O89Si88", "method": "A stack is periodic, with two abrupt interfaces on Si(001), and has no native oxide, interlayer, hydrogen or fixed charge. The insulator has just enough extra anions to take the electrons of the faces' cut bonds. The insulator was melted and quenched between the faces by the learned potential PET-MAD, with every mass set to 25 u, under restraints that keep the channel whole, its back bonds free of anions, the anions apart and the film unpolarised. Then r²SCAN relaxed it for up to about eight steps at one k-point, with the channel's inner planes held, and lined up the two sides by the potentials at their atoms. The insulator's edges are medians over 6 cells of the glass alone, which PET-MAD quenched and r²SCAN relaxed. They are from PBE0 with 1/ε∞ of exact exchange, in one snapshot of PET-MAD's zero-point and 300 K vibrations. The channel's edges are HSE06's at r²SCAN's lattice, with the valence edge raised as spin–orbit coupling raises r²SCAN's. The code is our DFT code, but for the channel's lattice and spin–orbit shift and the glass's ε∞, which are VASP's.", "check_against_measurements": {"summary": "This method failed its check, against internal photoemission from one group on 12 channels and photoemission from seven groups on silicon. Between channels, a change in the insulator's conduction edge over the channel's valence edge was 0.68 eV off (root mean square), where 0.5 was allowed and predicting no change gives 0.70. A change of insulator was 0.69 eV off for electrons, against 0.64, and 0.87 for holes, against 0.92. Without silica, both were about twice as far off as predicting no change. Against internal photoemission, the conduction edges of insulators other than silica lay 0.5 eV too low on silicon, on average, and 0.5 eV too high on germanium. Barriers for holes were 0.7 eV too high on average, and Al₂O₃'s and HfO₂'s on silicon 0.9 to 2.3 eV too high. Nine of the alloy channels weren't compared, SiGe among them. The channel's gap, which the barrier for electrons subtracts, is unchecked, as are the density, the permittivity and the bonds.", "properties": {}}, "caveats": ["The potential feels no long-range field, and it sets where the ions near the interface end up, and so the interface's dipole. Melting eight pairs again in r²SCAN moved their mean barriers by up to 0.7 eV, and the standard errors leave that out.", "A stack has a gap if r²SCAN gives it over 0.3 eV at its one k-point. The others are averaged in, and the mean is unsound if they are the majority.", "By our own rule, a cell is partly crystallised if its cations' strongest Bragg peak is over half a perfect crystal's. Glassy ones have 0.15 to 0.4 of it, and some lie between.", "The hybrid's gaps of these glasses can miss those of real films by about 2 eV either way. Silica's is 9.9 eV against a measured 8.9 (Afanas'ev and Stesmans, 2000)."], "against_photoemission": "This very pair wasn't compared. In the check's HfO₂ on Si, the insulator's conduction edge over the channel's valence edge is 0.65 eV below the median of 3 series of measurements (whose values span 0.1 eV), and the barrier for holes is 1.12 eV above the median of 6 series of measurements (whose values span 0.6 eV). In the check's Hf₀.₇Si₀.₃O₂ on Si, the insulator's conduction edge over the channel's valence edge is 0.37 eV below the median of 2 series of measurements (whose values span 0.5 eV), and the barrier for holes is 1.20 eV above the median of 2 series of measurements (whose values span 0.6 eV). In the check's Hf₀.₉Si₀.₁O₂ on Si, the insulator's conduction edge over the channel's valence edge is 0.25 eV below one group's measured value, and the barrier for holes is 0.63 eV above one group's measured value. This design may miss by another amount.", "this_stack": {"electron_barrier_ev": 0.987, "hole_barrier_ev": 3.65, "r2scan_gap_at_one_k_point_ev": 0.848}, "mean_of_all_stacks": {"electron_barrier_ev": 1.02, "hole_barrier_ev": 3.621, "percent_with_a_gap": 100.0}, "partly_crystallised": false, "strongest_bragg_peak_of_the_cations": 0.242, "mean_atom_of_the_channel_faces": {"bonds_to_insulator_anions": 2.0, "bonds_to_insulator_cations": 0.0, "bonds_along_the_face": 0.0, "share_with_under_four_bonds": 0.0}, "largest_force_left_ev_angstrom": 0.058, "quench_ps": 14.1, "structure_from_learned_potential": {"lattice_angstrom": [[10.88, 0.0, 0.0], [0.0, 10.88, 0.0], [0.0, 0.0, 30.805]], "sites_fractional": [["Si", 0.9915, 0.9734, 0.4438], ["Si", 0.2789, 0.2589, 0.4386], ["Si", 0.0283, 0.5107, 0.4474], ["Si", 0.2199, 0.7308, 0.443], ["Si", 0.5202, 0.033, 0.4356], ["Si", 0.7242, 0.2365, 0.4478], ["Si", 0.4802, 0.4678, 0.4462], ["Si", 0.7764, 0.775, 0.443], ["Si", 0.1298, 0.3737, 0.3995], ["Si", 0.3839, 0.133, 0.3896], ["Si", 0.121, 0.8685, 0.3947], ["Si", 0.3772, 0.6242, 0.4038], ["Si", 0.6252, 0.3743, 0.3987], ["Si", 0.879, 0.1293, 0.4045], ["Si", 0.6309, 0.8784, 0.3985], ["Si", 0.8804, 0.6208, 0.4022], ["Si", 0.9999, 0.2506, 0.356], ["Si", 0.2499, 0.9991, 0.3528], ["Si", 0.9954, 0.7446, 0.3527], ["Si", 0.2536, 0.5021, 0.3553], ["Si", 0.5079, 0.2585, 0.3498], ["Si", 0.7558, 0.0057, 0.3551], ["Si", 0.5002, 0.75, 0.3564], ["Si", 0.752, 0.502, 0.3558], ["Si", 0.125, 0.125, 0.309], ["Si", 0.375, 0.375, 0.309], ["Si", 0.125, 0.625, 0.309], ["Si", 0.375, 0.875, 0.309], ["Si", 0.625, 0.125, 0.309], ["Si", 0.875, 0.375, 0.309], ["Si", 0.625, 0.625, 0.309], ["Si", 0.875, 0.875, 0.309], ["Si", 0.0, 0.0, 0.2649], ["Si", 0.25, 0.25, 0.2649], ["Si", 0.0, 0.5, 0.2649], ["Si", 0.25, 0.75, 0.2649], ["Si", 0.5, 0.0, 0.2649], ["Si", 0.75, 0.25, 0.2649], ["Si", 0.5, 0.5, 0.2649], ["Si", 0.75, 0.75, 0.2649], ["Si", 0.125, 0.375, 0.2207], ["Si", 0.375, 0.125, 0.2207], ["Si", 0.125, 0.875, 0.2207], ["Si", 0.375, 0.625, 0.2207], ["Si", 0.625, 0.375, 0.2207], ["Si", 0.875, 0.125, 0.2207], ["Si", 0.625, 0.875, 0.2207], ["Si", 0.875, 0.625, 0.2207], ["Si", 0.0, 0.25, 0.1766], ["Si", 0.25, 0.0, 0.1766], ["Si", 0.0, 0.75, 0.1766], ["Si", 0.25, 0.5, 0.1766], ["Si", 0.5, 0.25, 0.1766], ["Si", 0.75, 0.0, 0.1766], ["Si", 0.5, 0.75, 0.1766], ["Si", 0.75, 0.5, 0.1766], ["Si", 0.125, 0.125, 0.1324], ["Si", 0.375, 0.375, 0.1324], ["Si", 0.125, 0.625, 0.1324], ["Si", 0.375, 0.875, 0.1324], ["Si", 0.625, 0.125, 0.1324], ["Si", 0.875, 0.375, 0.1324], ["Si", 0.625, 0.625, 0.1324], ["Si", 0.875, 0.875, 0.1324], ["Si", 0.0008, 0.9996, 0.0866], ["Si", 0.2494, 0.2546, 0.0893], ["Si", 0.9902, 0.5072, 0.0884], ["Si", 0.2494, 0.753, 0.0885], ["Si", 0.4978, 0.0018, 0.0895], ["Si", 0.7493, 0.2537, 0.0859], ["Si", 0.5024, 0.4937, 0.0872], ["Si", 0.7512, 0.7509, 0.0877], ["Si", 0.1182, 0.3815, 0.0483], ["Si", 0.3805, 0.1333, 0.0464], ["Si", 0.1358, 0.8821, 0.0415], ["Si", 0.3705, 0.6194, 0.0472], ["Si", 0.6289, 0.3792, 0.0379], ["Si", 0.8741, 0.1259, 0.0421], ["Si", 0.6222, 0.8772, 0.0462], ["Si", 0.8733, 0.6317, 0.0396], ["Si", 0.0202, 0.2423, 0.0027], ["Si", 0.2383, 0.0412, 0.9999], ["Si", 0.028, 0.7392, 0.9995], ["Si", 0.2208, 0.521, 0.0042], ["Si", 0.5258, 0.2219, 0.9987], ["Si", 0.7311, 0.0113, 0.0003], ["Si", 0.5044, 0.7365, 0.0067], ["Si", 0.7205, 0.5381, 0.9929], ["O", 0.0164, 0.6515, 0.62], ["O", 0.0494, 0.292, 0.7774], ["Ta", 0.442, 0.4667, 0.8598], ["O", 0.1304, 0.1145, 0.7169], ["O", 0.7302, 0.7465, 0.5912], ["O", 0.6202, 0.1286, 0.4583], ["Hf", 0.1862, 0.4335, 0.902], ["O", 0.4898, 0.594, 0.9047], ["O", 0.3063, 0.0019, 0.5507], ["O", 0.8678, 0.4408, 0.7583], ["Ta", 0.2267, 0.2681, 0.716], ["O", 0.4464, 0.1993, 0.5867], ["O", 0.4801, 0.9613, 0.9024], ["O", 0.2005, 0.8586, 0.7843], ["Hf", 0.7286, 0.857, 0.5392], ["Ta", 0.8913, 0.8894, 0.9111], ["Hf", 0.7218, 0.5357, 0.7843], ["Hf", 0.6314, 0.4122, 0.5433], ["O", 0.8704, 0.9591, 0.5586], ["O", 0.8967, 0.1618, 0.6389], ["O", 0.0224, 0.8195, 0.8564], ["O", 0.6143, 0.6452, 0.9901], ["O", 0.5965, 0.779, 0.8774], ["O", 0.1214, 0.1337, 0.9964], ["O", 0.0456, 0.5555, 0.8943], ["O", 0.9824, 0.43, 0.5934], ["Hf", 0.0458, 0.4843, 0.7484], ["O", 0.9926, 0.2957, 0.9539], ["Ta", 0.2575, 0.9942, 0.4956], ["O", 0.9882, 0.19, 0.5551], ["O", 0.2976, 0.1942, 0.6654], ["O", 0.0898, 0.0439, 0.8121], ["O", 0.253, 0.8161, 0.4845], ["O", 0.8617, 0.2218, 0.8379], ["Hf", 0.6803, 0.6042, 0.8885], ["O", 0.1227, 0.0229, 0.6163], ["O", 0.2439, 0.1685, 0.4784], ["O", 0.7973, 0.4535, 0.6494], ["O", 0.573, 0.9359, 0.5366], ["O", 0.6438, 0.9975, 0.6164], ["O", 0.9863, 0.4393, 0.4911], ["Hf", 0.9078, 0.3476, 0.5401], ["O", 0.7561, 0.305, 0.4941], ["O", 0.4279, 0.7877, 0.9654], ["Hf", 0.4798, 0.0208, 0.5845], ["Hf", 0.3956, 0.1303, 0.9075], ["O", 0.2897, 0.2189, 0.7713], ["O", 0.7582, 0.711, 0.7804], ["O", 0.5368, 0.1564, 0.7523], ["O", 0.7639, 0.2211, 0.9106], ["Ta", 0.6843, 0.2518, 0.8572], ["O", 0.8189, 0.5368, 0.8456], ["O", 0.4093, 0.3591, 0.7051], ["O", 0.8769, 0.8824, 0.4585], ["Ta", 0.9674, 0.0607, 0.5964], ["O", 0.2878, 0.5508, 0.8693], ["O", 0.1262, 0.6297, 0.9877], ["O", 0.818, 0.6991, 0.6666], ["O", 0.2283, 0.4471, 0.746], ["Hf", 0.0644, 0.9658, 0.7492], ["O", 0.5877, 0.9119, 0.793], ["O", 0.7453, 0.2862, 0.5769], ["O", 0.5286, 0.4397, 0.5941], ["O", 0.2645, 0.0733, 0.8608], ["Hf", 0.4212, 0.3287, 0.6292], ["O", 0.3385, 0.3164, 0.8783], ["Hf", 0.4112, 0.7737, 0.9029], ["Ta", 0.599, 0.9406, 0.8538], ["O", 0.3495, 0.9703, 0.7225], ["O", 0.5812, 0.2631, 0.6623], ["O", 0.0636, 0.5965, 0.6979], ["O", 0.3877, 0.9408, 0.6315], ["O", 0.4048, 0.6916, 0.7452], ["O", 0.9393, 0.8307, 0.7369], ["O", 0.9094, 0.9152, 0.6438], ["Hf", 0.8387, 0.5903, 0.6104], ["O", 0.2958, 0.0463, 0.9513], ["O", 0.1331, 0.8786, 0.6931], ["O", 0.1249, 0.6223, 0.4595], ["O", 0.4648, 0.2441, 0.9514], ["O", 0.9825, 0.8049, 0.954], ["O", 0.2331, 0.8213, 0.8966], ["Hf", 0.7602, 0.2805, 0.6416], ["O", 0.7822, 0.9489, 0.9544], ["O", 0.7784, 0.5126, 0.5527], ["O", 0.5613, 0.129, 0.8575], ["O", 0.3772, 0.8606, 0.8347], ["Hf", 0.9434, 0.2064, 0.8995], ["O", 0.9895, 0.0331, 0.9048], ["Ta", 0.9657, 0.6447, 0.8532], ["O", 0.2557, 0.4462, 0.9601], ["Hf", 0.7685, 0.8844, 0.7586], ["O", 0.6273, 0.1138, 0.9887], ["O", 0.2665, 0.4401, 0.63], ["O", 0.5461, 0.4877, 0.4927], ["Hf", 0.3981, 0.86, 0.7663], ["O", 0.3718, 0.3665, 0.4566], ["O", 0.5958, 0.382, 0.8806], ["Hf", 0.0971, 0.4806, 0.6409], ["Ta", 0.588, 0.2869, 0.7257], ["O", 0.0767, 0.9961, 0.4864], ["O", 0.5902, 0.4744, 0.7414], ["O", 0.761, 0.2507, 0.7146], ["Hf", 0.4025, 0.5108, 0.7461], ["O", 0.5855, 0.5613, 0.8305], ["O", 0.678, 0.8903, 0.7067], ["O", 0.765, 0.959, 0.8637], ["O", 0.0396, 0.598, 0.8014], ["Hf", 0.1755, 0.2045, 0.8194], ["Hf", 0.8656, 0.2414, 0.7705], ["Hf", 0.9935, 0.7641, 0.6743], ["O", 0.0815, 0.3569, 0.6915], ["Hf", 0.2539, 0.005, 0.6655], ["O", 0.8288, 0.729, 0.89], ["Hf", 0.7344, 0.8677, 0.6457], ["Ta", 0.1975, 0.9089, 0.8454], ["O", 0.4102, 0.43, 0.8025], ["O", 0.4176, 0.9885, 0.47], ["O", 0.7476, 0.518, 0.9417], ["O", 0.8814, 0.0504, 0.7626], ["O", 0.0924, 0.2941, 0.8712], ["O", 0.7229, 0.7377, 0.4902], ["O", 0.6922, 0.3137, 0.7961]]}, "structure_after_r2scan": {"lattice_angstrom": [[10.88, 0.0, 0.0], [0.0, 10.88, 0.0], [0.0, 0.0, 30.805]], "sites_fractional": [["Si", 0.988, 0.9699, 0.442], ["Si", 0.2776, 0.2533, 0.4361], ["Si", 0.0246, 0.5049, 0.4459], ["Si", 0.215, 0.7252, 0.4419], ["Si", 0.5167, 0.0271, 0.4338], ["Si", 0.7186, 0.2313, 0.446], ["Si", 0.4759, 0.464, 0.4442], ["Si", 0.7742, 0.7714, 0.441], ["Si", 0.1276, 0.3691, 0.3989], ["Si", 0.383, 0.1285, 0.388], ["Si", 0.1188, 0.8651, 0.3939], ["Si", 0.3746, 0.6224, 0.4036], ["Si", 0.6229, 0.3722, 0.3982], ["Si", 0.8767, 0.1271, 0.4044], ["Si", 0.6288, 0.8741, 0.3976], ["Si", 0.8781, 0.6165, 0.4018], ["Si", 0.9976, 0.2484, 0.3553], ["Si", 0.2475, 0.9961, 0.3521], ["Si", 0.9929, 0.7416, 0.3521], ["Si", 0.2515, 0.4999, 0.355], ["Si", 0.5063, 0.2566, 0.3491], ["Si", 0.7537, 0.0037, 0.3548], ["Si", 0.4978, 0.7474, 0.3556], ["Si", 0.75, 0.4996, 0.355], ["Si", 0.125, 0.125, 0.309], ["Si", 0.375, 0.375, 0.309], ["Si", 0.125, 0.625, 0.309], ["Si", 0.375, 0.875, 0.309], ["Si", 0.625, 0.125, 0.309], ["Si", 0.875, 0.375, 0.309], ["Si", 0.625, 0.625, 0.309], ["Si", 0.875, 0.875, 0.309], ["Si", 0.0, 0.0, 0.2649], ["Si", 0.25, 0.25, 0.2649], ["Si", 0.0, 0.5, 0.2649], ["Si", 0.25, 0.75, 0.2649], ["Si", 0.5, 0.0, 0.2649], ["Si", 0.75, 0.25, 0.2649], ["Si", 0.5, 0.5, 0.2649], ["Si", 0.75, 0.75, 0.2649], ["Si", 0.125, 0.375, 0.2207], ["Si", 0.375, 0.125, 0.2207], ["Si", 0.125, 0.875, 0.2207], ["Si", 0.375, 0.625, 0.2207], ["Si", 0.625, 0.375, 0.2207], ["Si", 0.875, 0.125, 0.2207], ["Si", 0.625, 0.875, 0.2207], ["Si", 0.875, 0.625, 0.2207], ["Si", 0.0, 0.25, 0.1766], ["Si", 0.25, 0.0, 0.1766], ["Si", 0.0, 0.75, 0.1766], ["Si", 0.25, 0.5, 0.1766], ["Si", 0.5, 0.25, 0.1766], ["Si", 0.75, 0.0, 0.1766], ["Si", 0.5, 0.75, 0.1766], ["Si", 0.75, 0.5, 0.1766], ["Si", 0.125, 0.125, 0.1324], ["Si", 0.375, 0.375, 0.1324], ["Si", 0.125, 0.625, 0.1324], ["Si", 0.375, 0.875, 0.1324], ["Si", 0.625, 0.125, 0.1324], ["Si", 0.875, 0.375, 0.1324], ["Si", 0.625, 0.625, 0.1324], ["Si", 0.875, 0.875, 0.1324], ["Si", 0.0011, 0.0004, 0.0861], ["Si", 0.2506, 0.2528, 0.0894], ["Si", 0.9908, 0.5058, 0.0885], ["Si", 0.2504, 0.7521, 0.0883], ["Si", 0.4987, 0.0005, 0.0895], ["Si", 0.7493, 0.2535, 0.0855], ["Si", 0.5024, 0.4934, 0.0875], ["Si", 0.7518, 0.7494, 0.0876], ["Si", 0.1203, 0.381, 0.0486], ["Si", 0.3798, 0.1305, 0.0461], ["Si", 0.1344, 0.8798, 0.0412], ["Si", 0.3731, 0.6193, 0.0467], ["Si", 0.626, 0.3781, 0.0373], ["Si", 0.8758, 0.1282, 0.0407], ["Si", 0.6232, 0.8754, 0.046], ["Si", 0.8725, 0.6287, 0.0392], ["Si", 0.0255, 0.2442, 0.0014], ["Si", 0.2368, 0.0378, 0.0005], ["Si", 0.0287, 0.734, 0.9999], ["Si", 0.2229, 0.5195, 0.0048], ["Si", 0.5251, 0.2175, 0.9987], ["Si", 0.7317, 0.0103, 0.001], ["Si", 0.508, 0.7352, 0.0058], ["Si", 0.7192, 0.5358, 0.9931], ["O", 0.0023, 0.6435, 0.62], ["O", 0.0339, 0.2827, 0.7765], ["Ta", 0.428, 0.4608, 0.8626], ["O", 0.1185, 0.1043, 0.7164], ["O", 0.718, 0.7387, 0.5899], ["O", 0.615, 0.1237, 0.457], ["Hf", 0.1734, 0.4206, 0.9062], ["O", 0.4795, 0.5896, 0.9059], ["O", 0.2995, 0.9972, 0.5491], ["O", 0.8522, 0.4322, 0.7585], ["Ta", 0.2118, 0.2602, 0.7143], ["O", 0.4364, 0.1925, 0.5856], ["O", 0.4721, 0.9547, 0.9013], ["O", 0.1905, 0.8525, 0.7839], ["Hf", 0.7184, 0.8484, 0.5377], ["Ta", 0.8876, 0.8809, 0.9119], ["Hf", 0.7071, 0.5272, 0.7862], ["Hf", 0.6183, 0.404, 0.5423], ["O", 0.8591, 0.9511, 0.5581], ["O", 0.8818, 0.1516, 0.6383], ["O", 0.0143, 0.8089, 0.8565], ["O", 0.6171, 0.6477, 0.9851], ["O", 0.5878, 0.7714, 0.8773], ["O", 0.1218, 0.1321, 0.9941], ["O", 0.0346, 0.5436, 0.895], ["O", 0.9669, 0.4236, 0.593], ["Hf", 0.0299, 0.4749, 0.7489], ["O", 0.0099, 0.2995, 0.9509], ["Ta", 0.2532, 0.9882, 0.4935], ["O", 0.9742, 0.1842, 0.5547], ["O", 0.2866, 0.1837, 0.665], ["O", 0.0775, 0.0344, 0.8112], ["O", 0.2472, 0.8101, 0.4836], ["O", 0.8558, 0.2131, 0.8394], ["Hf", 0.6704, 0.5956, 0.8911], ["O", 0.1105, 0.0168, 0.6157], ["O", 0.242, 0.1618, 0.4757], ["O", 0.7804, 0.444, 0.6484], ["O", 0.563, 0.9275, 0.5365], ["O", 0.6312, 0.9935, 0.6169], ["O", 0.9792, 0.4328, 0.4897], ["Hf", 0.8957, 0.3425, 0.538], ["O", 0.7472, 0.2988, 0.4933], ["O", 0.4268, 0.7876, 0.9654], ["Hf", 0.4673, 0.0128, 0.5835], ["Hf", 0.3885, 0.1239, 0.9079], ["O", 0.2753, 0.2144, 0.7698], ["O", 0.7414, 0.7011, 0.7786], ["O", 0.5187, 0.1546, 0.7529], ["O", 0.7658, 0.2229, 0.9133], ["Ta", 0.6798, 0.2484, 0.8606], ["O", 0.8065, 0.5304, 0.8462], ["O", 0.3956, 0.3547, 0.7038], ["O", 0.874, 0.8785, 0.4568], ["Ta", 0.9552, 0.0541, 0.5954], ["O", 0.2739, 0.5416, 0.8736], ["O", 0.1278, 0.6265, 0.9863], ["O", 0.8031, 0.691, 0.6657], ["O", 0.2126, 0.4389, 0.744], ["Hf", 0.0523, 0.9555, 0.7486], ["O", 0.577, 0.9064, 0.7936], ["O", 0.7313, 0.2785, 0.5763], ["O", 0.5147, 0.4338, 0.5935], ["O", 0.2572, 0.0665, 0.8591], ["Hf", 0.4087, 0.3219, 0.6277], ["O", 0.3324, 0.3094, 0.8815], ["Hf", 0.4023, 0.7689, 0.9038], ["Ta", 0.5936, 0.9331, 0.8545], ["O", 0.3389, 0.9566, 0.7214], ["O", 0.5665, 0.2548, 0.6611], ["O", 0.0454, 0.5857, 0.698], ["O", 0.3738, 0.932, 0.63], ["O", 0.3936, 0.6824, 0.746], ["O", 0.9254, 0.8224, 0.7369], ["O", 0.8964, 0.9059, 0.6431], ["Hf", 0.8251, 0.5807, 0.6098], ["O", 0.2911, 0.0377, 0.9509], ["O", 0.119, 0.8694, 0.6922], ["O", 0.1209, 0.6162, 0.4588], ["O", 0.464, 0.2343, 0.9508], ["O", 0.9814, 0.7978, 0.9538], ["O", 0.2244, 0.8182, 0.8975], ["Hf", 0.7453, 0.2702, 0.6404], ["O", 0.7809, 0.9454, 0.9546], ["O", 0.7659, 0.504, 0.5517], ["O", 0.561, 0.1225, 0.8589], ["O", 0.3644, 0.8497, 0.8349], ["Hf", 0.9414, 0.1995, 0.9], ["O", 0.9852, 0.0253, 0.9033], ["Ta", 0.9557, 0.6346, 0.8544], ["O", 0.2579, 0.4405, 0.9614], ["Hf", 0.7544, 0.877, 0.7583], ["O", 0.6278, 0.1107, 0.9877], ["O", 0.2496, 0.4277, 0.6288], ["O", 0.538, 0.483, 0.4919], ["Hf", 0.3866, 0.8508, 0.7666], ["O", 0.3693, 0.3611, 0.4544], ["O", 0.5885, 0.3789, 0.8825], ["Hf", 0.082, 0.4715, 0.6404], ["Ta", 0.5727, 0.2809, 0.7245], ["O", 0.0722, 0.9929, 0.4848], ["O", 0.5735, 0.4613, 0.7441], ["O", 0.7459, 0.2442, 0.7148], ["Hf", 0.3862, 0.5021, 0.7471], ["O", 0.5723, 0.5532, 0.8321], ["O", 0.6675, 0.882, 0.706], ["O", 0.7599, 0.948, 0.8639], ["O", 0.0264, 0.5863, 0.8018], ["Hf", 0.1621, 0.1941, 0.818], ["Hf", 0.8502, 0.2333, 0.7716], ["Hf", 0.9779, 0.7544, 0.6743], ["O", 0.0655, 0.3457, 0.6901], ["Hf", 0.2417, 0.9954, 0.6649], ["O", 0.8208, 0.7206, 0.8913], ["Hf", 0.7217, 0.8604, 0.6443], ["Ta", 0.1886, 0.902, 0.8459], ["O", 0.3862, 0.4325, 0.8051], ["O", 0.4131, 0.9799, 0.4675], ["O", 0.747, 0.5074, 0.942], ["O", 0.8659, 0.0429, 0.7624], ["O", 0.0863, 0.2861, 0.8692], ["O", 0.7182, 0.7334, 0.4881], ["O", 0.6838, 0.3053, 0.7994]]}, "definitions": "The barrier for holes is the channel's valence edge less the insulator's, and that for electrons is the insulator's conduction edge less the channel's. By our own rule, the glass's valence edge passes over one filled level for every 20 anions, which in oxides usually puts it 0.2 to 0.7 eV under the highest, and with nitrogen can put it further. Its conduction edge passes over up to as many empty levels that are spread over fewer than ten atoms.", "run_times": ["r²SCAN and HSE06 on the channel's crystal in our DFT code (8 atoms): 26 s on 16 vCPUs (Intel Xeon).", "melt, quench and vibrations of the glass with PET-MAD, 6 runs (104 atoms): 1,465 to 3,469 s each on 4 vCPUs (AMD EPYC, Intel Xeon).", "r²SCAN relaxation of the glass in our DFT code, 6 runs (104 atoms): 164 to 480 s each on 16 vCPUs (AMD EPYC).", "levels of the glass in our DFT code, once with HSE06 and twice with dielectric-dependent PBE0, 6 runs (104 atoms): 425 to 805 s each on 16 vCPUs (AMD EPYC, Intel Xeon).", "melt and quench of the insulator on the channel with PET-MAD, 10 runs (211 atoms): 622 to 1,787 s each on 16 vCPUs (AMD EPYC, Intel Xeon).", "r²SCAN relaxation of the stack in our DFT code, 10 runs (211 atoms): 132 to 311 s each on 16 vCPUs (AMD EPYC, Intel Xeon)."]}